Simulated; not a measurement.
{"formula": "SnV2WO8", "space_group": "Cmmm", "property": "relaxed structure and formation energy", "method": {"name": "r²SCAN+U (U = 1 eV on V and 3 eV on W)", "program": "dft", "known_error": "On oxides and halides with a U in our tests, it missed measured formation enthalpies by 0.03 eV per atom and volumes by 1% on average. Its competing phases and elements may have used any of our builds. Put on one zero, their energies agreed within 0.13 meV per atom in nine of ten, but about one magnetic run in fifty ended in another state."}, "notes": ["The values with spin–orbit coupling rest on a further run, with no atom moved and the spins started along c. All the others leave it out.", "The hull is built from a list of measured and predicted phases of these elements, in the same method. Most of those were relaxed by a learned potential and then loosely by DFT, which in a few left the potential's cell as it was.", "The energies of the metals with a U, and of O₂, F₂ and Cl₂, each have a shift that is fitted to measured formation enthalpies.", "A label such as O1 counts that element's sites, in the structure's order.", "Our list of phases has no other structure of this formula, so none was compared.", "Its gap is called direct or indirect in the zone of the magnetic cell, which is twice as large as the crystal's primitive cell and folds its bands.", "The formation energy isn't corrected for spin–orbit coupling.", "In our tests on oxides, the gap in r²SCAN with a U missed measured ones by 0.5 eV on average, and was about as often too wide as too narrow.", "r²SCAN+U can choose the wrong magnetic order, or give one to a crystal that really has none."], "caution": "Some of these results are doubtful; see the notes after them.", "values": {"formation_energy_eV_per_atom": -2.245, "energy_above_hull_meV_per_atom": 63, "band_gap_eV": 0.41, "gap_is_direct": true, "least_direct_gap_eV": 0.41, "density_g_per_cm3": 6.66, "volume_Å3_per_atom": 11.07, "magnetic_order": "antiferromagnetic", "kind_of_order_is_decided_in_this_method": true, "net_moment_μB_per_formula_unit": 0.0, "band_gap_with_spin_orbit_eV": 0.4, "dimensions_of_bonding": 3, "is_polar": false, "nearest_neighbours_Å": {"W–O": 1.9, "Sn–O": 1.99, "V–O": 2.0}, "neighbours": {"Sn": "6 O (2 at 1.99 and 4 at 2.12 Å) [SnO₆ octahedron, angles 76 to 104°]", "V": "6 O (4 at 2.00 and 2 at 2.05 Å) [VO₆ octahedron, angles 78 to 100°]", "W": "6 O (2 at 1.90 and 4 at 1.94 Å) [WO₆ octahedron, angles 84 to 96°]", "O1": "1 Sn at 1.99 Å and 2 V at 2.00 Å", "O2": "1 W at 1.90 Å and 2 V at 2.05 Å", "O3": "1 W at 1.94 Å, 1 V at 2.00 Å and 1 Sn at 2.12 Å"}, "shortest_distances_of_other_pairs_Å": {"V–V": 3.09, "Sn–W": 3.1, "V–W": 3.59, "Sn–V": 3.6}, "lowest_mixture_of_other_formulas": [{"formula": "V2WO6", "space_group": "P4_2/mnm", "share_of_atoms": 0.75, "formation_energy_eV_per_atom": -2.421, "structure_is_from": "the Materials Project"}, {"formula": "SnO2", "space_group": "P4_2/mnm", "share_of_atoms": 0.25, "formation_energy_eV_per_atom": -1.968, "structure_is_from": "the Materials Project"}], "energy_above_that_mixture_meV_per_atom": 63}, "structure": {"cell": {"a": 6.482, "b": 6.604, "c": 6.205}, "sites": [["Sn", "2a", 0, 0, 0], ["V", "4l", 0, 0.5, 0.2509], ["W", "2d", 0, 0, 0.5], ["O", "4g", 0.3065, 0, 0], ["O", "4h", 0.2931, 0, 0.5], ["O", "8n", 0, 0.197, 0.269]], "relaxed_in": "r²SCAN+U (U = 1 eV on V and 3 eV on W)", "before_relaxation": {"source": "a calculated one from the Alexandria database", "space_group": "Cmmm", "cell": {"a": 6.557, "b": 6.605, "c": 6.361}, "sites": [["Sn", "2a", 0, 0, 0], ["V", "4l", 0, 0.5, 0.2468], ["W", "2d", 0, 0, 0.5], ["O", "4g", 0.3149, 0, 0], ["O", "4h", 0.2996, 0, 0.5], ["O", "8n", 0, 0.1998, 0.2567]]}}, "notes_on_the_results": {"notes": ["A learned potential took the relaxation's first steps, and DFT finished it. Its relaxation looked for no distortion of lower symmetry, except any that an order of spins or orbitals brings. A separate calculation of its harmonic phonons, in the same method, gave an imaginary mode. That may mean that the crystal would distort at 0 K, but in a metal or a magnet it can also be only an error of that calculation. These values are for the structure as given.", "Through its 6 O, Sn shares edges with 2 W, and corners with 8 V. Through its 6 O, V shares edges with 2 V, and corners with 4 Sn and 4 W. Through its 6 O, W shares edges with 2 Sn, and corners with 8 V.", "The formation energy is relative to grey Sn, V's fitted energy, W's fitted energy and O₂'s fitted energy.", "Occupations of the d shells' natural orbitals, out of 1 for each spin, with U = 1 eV on V and 3 eV on W: V, majority 0.97 × 2, 0.24, 0.23, 0.14 and minority 0.21 × 2, 0.10, 0.08, 0.06; W, 0.40, 0.39, 0.37, 0.33, 0.26 in both spins.", "The electrons with a U may settle in several states, and this is the lowest that a search found in this cell."]}, "run_times": {"relaxation_and_ground_state": ["The learned potential PET-OMat, first guess at the structure, which DFT may not use (12 atoms): 12 s on 4 vCPUs (AMD EPYC).", "r²SCAN+U single point, 11 runs: from 13 s (12 atoms, 72 k-points, spin-polarised) to 34 s (12 atoms, 200 k-points, spin-polarised, light settings) on 4 vCPUs (AMD EPYC), summing to 4.0 min.", "r²SCAN+U single point, 12 runs (spin-polarised): from 10 s (24 atoms, 5×5×5 k-mesh, light settings) to 42 s (24 atoms, 320 k-points) on 16 vCPUs (AMD EPYC), summing to 3.2 min.", "r²SCAN+U search for the lowest filling of the orbitals, 2 runs (spin-polarised, light settings): 23 s (24 atoms, 3×3×3 k-mesh) and 2.7 min (12 atoms, 32 k-points) on 4 vCPUs (AMD EPYC).", "r²SCAN+U relaxation, 2 runs (spin-polarised, 6 steps): 22 s (12 atoms, 256 k-points) and 25 s (24 atoms, 96 k-points) on 16 vCPUs (AMD EPYC).", "r²SCAN+U single point with band energies, 3 runs (24 atoms, spin-polarised): from 16 s (54 k-points, bands at 12 k-points) to 59 s (320 k-points, bands at 110 k-points) on 16 vCPUs (AMD EPYC), summing to 1.9 min.", "r²SCAN+U+SOC single point with band energies (24 atoms, 54 k-points, bands at 12 k-points): 2.0 min on 16 vCPUs (AMD EPYC).", "Together these used 2.6 vCPU-hours."]}}